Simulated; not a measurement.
{"formula": "Sr3LaTa3O12", "space_group": "R3m", "property": "dielectric response", "method": {"name": "r²SCAN perturbation theory, at 0 K", "program": "dft"}, "notes": ["The indices and the reflectance, at normal incidence, hold well below the gap and above the vibrations, and the polarisability is by Clausius and Mossotti's relation. A single permittivity is a mean over directions, and the single index and the reflectance follow from the mean electronic permittivity. The principal indices are listed lowest first, and the birefringence is their spread.", "Tensors have x along a and y in the plane of a and b, and a Born tensor is that of the atom at its site's listed position, with a row for each direction of the field. An element's sites are numbered in the structure's order.", "The listed frequencies are harmonic, at Γ and transverse, with each degenerate set given once, and a negative one is imaginary. Stability away from Γ wasn't calculated.", "The values leave out spin–orbit coupling.", "The remaining notes are on the crystal's structure and ground state.", "In a wide-gap oxide of Ti, V, Nb, Ta, Mo or W, the gap in r²SCAN is typically 0 to 15% below the measured edge of absorption, by our tests.", "With spin–orbit coupling a gap in r²SCAN is usually too narrow, so it needn't be nearer the real one than the gap without."], "caution": "Some of these results are doubtful; see the notes after them.", "structure": {"cell": {"a": 5.638, "c": 27.169}, "sites": [["Sr", "3a", 0, 0, 0], ["Sr", "3a", 0, 0, 0.1495], ["Sr", "3a", 0, 0, 0.5722], ["La", "3a", 0, 0, 0.4277], ["Ta", "3a", 0, 0, 0.2852], ["Ta", "3a", 0, 0, 0.7091], ["Ta", "3a", 0, 0, 0.8616], ["O", "9b", 0.1628, 0.8372, 0.4951], ["O", "9b", 0.1663, 0.8337, 0.9103], ["O", "9b", 0.1666, 0.8334, 0.3261], ["O", "9b", 0.1693, 0.8307, 0.7418]], "relaxed_in": "r²SCAN", "starting_structure": "a calculated one from the Materials Project"}, "values": {"static_permittivity": null, "electronic_permittivity": 4.55, "ionic_permittivity": null, "refractive_index": 2.13, "principal_refractive_indices": [2.094, 2.153, 2.153], "birefringence": 0.06, "reflectance_below_the_gap": 0.131, "electronic_polarisability_Å3_per_formula_unit": 32.3, "static_permittivity_tensor": null, "electronic_permittivity_tensor": [[4.64, 0, 0], [0, 4.64, 0], [0, 0, 4.38]], "born_charges_e": [{"site": "Sr1", "mean": 2.53, "tensor": [[2.67, 0, 0], [0, 2.67, 0], [0, 0, 2.25]]}, {"site": "Sr2", "mean": 2.76, "tensor": [[2.66, 0, 0], [0, 2.66, 0], [0, 0, 2.95]]}, {"site": "Sr3", "mean": 2.53, "tensor": [[2.65, 0, 0], [0, 2.65, 0], [0, 0, 2.28]]}, {"site": "La", "mean": 4.77, "tensor": [[4.58, 0, 0], [0, 4.58, 0], [0, 0, 5.16]]}, {"site": "Ta1", "mean": 7.34, "tensor": [[7.53, 0, 0], [0, 7.53, 0], [0, 0, 6.95]]}, {"site": "Ta2", "mean": 6.15, "tensor": [[6.45, 0, 0], [0, 6.45, 0], [0, 0, 5.55]]}, {"site": "Ta3", "mean": 6.74, "tensor": [[7.06, 0, 0], [0, 7.06, 0], [0, 0, 6.12]]}, {"site": "O1", "mean": -2.67, "tensor": [[-3.23, 0.91, -1.06], [0.91, -2.19, 0.61], [-1.12, 0.65, -2.6]]}, {"site": "O2", "mean": -2.91, "tensor": [[-3.53, 1.01, -1.52], [1.01, -2.37, 0.88], [-1.38, 0.8, -2.84]]}, {"site": "O3", "mean": -2.88, "tensor": [[-3.48, 1.0, -1.47], [1.0, -2.33, 0.85], [-1.28, 0.74, -2.82]]}, {"site": "O4", "mean": -2.48, "tensor": [[-2.91, 0.48, -0.57], [0.48, -2.35, 0.33], [-0.77, 0.45, -2.16]]}], "infrared_active_frequencies_cm-1": [-72, 19, 87, 105, 112, 115, 118, 121, 131, 136, 159, 184, 205, 224, 247, 260, 263, 286, 297, 394, 424, 424, 430, 453, 583, 606, 624, 624, 670, 813, 866, 895], "permittivity_that_each_adds": null, "other_optical_frequencies_cm-1": [-168, 54, 159, 232], "highest_polar_longitudinal_frequency_cm-1": 895}, "ground_state": {"method": "r²SCAN", "program": "dft", "energy_above_hull_meV_per_atom": 33, "magnetic_order": "none"}, "notes_on_the_results": {"notes": ["The static permittivity is too unsure to count as a result. A vibration at Γ is imaginary, at 168i cm⁻¹, so in r²SCAN the crystal would distort, unless zero-point motion or heat holds it. The ions' response holds only at a minimum. Moving the atoms along the vibration at 168i cm⁻¹ would lower the space group to R3. From the electrons and the real vibrations alone, the static permittivity would be 633 in the plane of a and b and 28.3 along c, with a mean of 431. That leaves out a polar vibration that came out imaginary or at zero, so a real crystal's value may be far higher for a field along that vibration's dipole.", "The lowest optical vibration's kinetic energy is 100% O, and the highest one's 100% O.", "By site, the lowest vibration's kinetic energy is 69% O4, 14% O3 and 11% O1."], "on_the_method": {"known_error": "In our tests against measurements, in r²SCAN, electronic permittivities under 5, in transition metals' compounds, were typically 10% off (4 crystals)."}}, "run_times": {"this_property": ["r²SCAN DFPT Γ-point phonons, permittivity and Born charges with their ground state (19 atoms, 32 k-points, further k-points of its own for the field's response): 2.3 min on 4 vCPUs (Intel Xeon Platinum 8488C)."]}}